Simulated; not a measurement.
{"formula": "La3Y4In4", "space_group": "Immm", "property": "plasma frequency and Fermi velocity", "method": {"name": "r²SCAN", "program": "The DFT code and BoltzTraP2 26.3.1", "known_error": "In our tests on 28 metals, its plasma frequencies missed the measured ones by 13% in the median and were mostly too high, most of all in the magnets Fe and FeSn, at 1.7 and 2.6 times the measured."}, "notes": ["BoltzTraP2 interpolated the bands from 766 irreducible k-points. The sums over the Fermi surface are at 300 K, without spin–orbit coupling. The plasma frequency is Drude's, unscreened. All electrons are taken to have one mean free path λ, which isn't calculated. Correlations that make electrons heavier are left out.", "These are the figures of the magnetic order that is given, and can change much with that order."], "caution": "The crystal's structure or ground state is in some doubt; see the notes after the results.", "structure": {"cell": {"a": 5.003, "b": 8.338, "c": 17.029}, "sites": [["La", "2a", 0, 0, 0], ["La", "4j", 0.5, 0, 0.3872], ["Y", "8l", 0, 0.2928, 0.3276], ["In", "4h", 0, 0.182, 0.5], ["In", "4i", 0, 0, 0.2116]], "relaxed_in": "r²SCAN", "starting_structure": "a calculated one from the Alexandria database"}, "values": {"plasma_frequency_eV": 1.67, "rms_fermi_velocity_1e5_m_per_s": 2.31, "resistivity_times_mean_free_path_1e-16_ohm_m2": 43.3, "lowest_plasma_frequency_eV": 1.34, "highest_plasma_frequency_eV": 2.01, "resistivity_times_mean_free_path_along_best_axis_1e-16_ohm_m2": 30.9, "resistivity_times_mean_free_path_along_worst_axis_1e-16_ohm_m2": 72.2, "spin_polarisation_of_current_percent": 39}, "ground_state": {"method": "r²SCAN", "program": "dft", "energy_above_hull_meV_per_atom": 90, "magnetic_order": "ferromagnetic"}, "notes_on_the_results": {"notes": ["The plasma frequency is 2.01 eV along b, 1.60 along a and 1.34 along c, with a root mean square of 1.67.", "The resistivity times λ is 30.9 × 10⁻¹⁶ Ω m² along b, 43.3 along a and 72.2 along c, with a harmonic mean of 43.3.", "The mean plasma frequency is 1.39 eV for the majority spin and 0.93 eV for the minority spin, which add in squares. In these sums the two spins have 0.43 and 0.22 states per eV and atom, with root-mean-square velocities of 2.35 and 2.21 × 10⁵ m/s. With one relaxation time, the current's spin polarisation is 39%, in favour of the majority spin.", "The remaining notes are on the crystal's structure and ground state.", "DFT often gives a metal weak moments that the real one lacks, so this one's may not be real."]}, "run_times": {"this_property": ["r²SCAN single point with band energies, 7 runs (11 atoms, 240 k-points, spin-polarised): from 23 s (bands at 48 k-points) to 2.0 min (bands at 766 k-points) on 16 vCPUs, summing to 8.2 min.", "BoltzTraP2, band interpolation and Boltzmann transport, 4 runs (11 atoms, 13 bands): from 3 s (48 irreducible k-points) to 6 s (766 irreducible k-points) on 4 vCPUs (Intel Xeon), summing to 17 s.", "Together these used 2.2 vCPU-hours."]}}